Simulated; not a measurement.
{"formula": "CaCo4B", "space_group": "P6/mmm", "property": "magnetocrystalline anisotropy and orbital moments", "method": {"name": "r²SCAN with spin–orbit coupling, in the projected form, by second variation, summed by tetrahedra, without the spins' canting", "program": "dft", "known_error": "On 20 ferromagnetic metals in our tests, given their measured structures and orders, it had the measured easy direction for 16 and the anisotropy constant within a factor of two for 10, but another order can reverse its sign. r²SCAN has no unique form for spins that can tilt. On 60 random magnets with small cells, in the DFT code but with smearing, older PAW data and coarser k-meshes, the spin–orbit part in its multicollinear form, which we trust less, differed from the projected form's by a median of 21%, and had the other sign for 6."}, "notes": ["The anisotropy is for 0 K, and includes the dipolar energy. We haven't tested the orbital moments against measurements.", "The remaining notes are on the crystal's structure and ground state.", "r²SCAN puts the magnetic metals Cr, Fe and Co too low in energy beside many of their compounds, so one that has been made can seem unstable, most of all where that element is among its competing phases.", "r²SCAN can give a metal moments that are too large, or that the real one lacks, and can choose the wrong order."], "values": {"anisotropy_constant_MJ_per_m3": 1.46, "anisotropy_energy_meV_per_magnetic_atom": 0.17, "easy_axis": "c", "direction_is_clear_of_the_k_point_error": true, "orbital_moments_μB": {"spins along c": {"Ca1": -0.007, "Co1": 0.117, "Co2": 0.083}, "spins along a": {"Ca1": -0.003, "Co1": 0.087, "Co2": 0.079}}}, "structure": {"cell": {"a": 5.096, "c": 6.713}, "sites": [["Ca", "1a", 0, 0, 0], ["Ca", "1b", 0, 0, 0.5], ["Co", "2c", "1/3", "2/3", 0], ["Co", "6i", 0.5, 0, 0.2866], ["B", "2d", "1/3", "2/3", 0.5]], "relaxed_in": "r²SCAN", "starting_structure": "a calculated one from the Alexandria database"}, "ground_state": {"method": "r²SCAN", "program": "dft", "energy_above_hull_meV_per_atom": 118, "magnetic_order": "antiferromagnetic"}, "notes_on_the_results": {"notes": ["In the calculated order, spins are parallel out to 2.55 Å, and opposed in all of the Co2–Co2 pairs at 2.87 Å and in none of the Co1–Co1 pairs at 2.94 Å. An element's sites are numbered as they come in the structure. The real crystal's pattern can be another.", "Spin–orbit coupling is added to the collinear state by second variation. In r²SCAN the spin moments within atomic spheres are Ca1 ±0.12, Co1 ±2.09, Co2 ±1.58 μB.", "The easy axis is c. Spins at right angles to it, along a, cost 0.171 meV per magnetic atom more, so K = 1.46 MJ/m³, to within about 0.05 from the k-points and how they are summed.", "In meV per magnetic atom, the energy along a less that along c is made of +0.197 from spin–orbit coupling in second variation with smearing, +0.011 from removing the smearing and −0.037 from the dipolar fields between the atoms (without a sample's shape). Half the change in each element's spin–orbit energy is Ca +0.003, Co +0.191, B +0.000. That splits what two elements cause together equally between them, and would add up to the first part if second order were exact.", "Orbital moments are means over a site's atoms, projected on orthogonalised (Löwdin) atomic orbitals, in second variation, and positive where parallel to the atom's spin.", "The dipolar part is summed over the spin density of the run without spin–orbit coupling. It leaves out each atom's field on itself, taking an atom to be all the points that lie nearest to it. With touching spheres as the atoms, it would be −0.035 meV per magnetic atom, in place of −0.037.", "In its projected form, r²SCAN sees the spin density only along the direction that is being tested, so a tilt of the spins away from that direction has no exchange field. Symmetry lets the spins cant when they lie along some of these directions. The projected form leaves out the energy of that canting, which can exceed the whole anisotropy, and reverse its sign.", "By the DFT code's own check, the state without spin–orbit coupling may be unstable. No lower one was sought, and it could have another anisotropy.", "The finest k-mesh has 1,536 points. The directions' energies are summed on it by tetrahedra, which have no smearing but converge more slowly with the k-mesh. The density, the spin and orbital moments and the elements' shares have a Gaussian smearing of 0.1 eV. The PAW data and the cutoff, of 561 eV, are the defaults of the DFT code."]}, "run_times": {"this_property": ["r²SCAN single point (24 atoms, 192 k-points, spin-polarised): 38 s on 8 vCPUs (Intel Xeon).", "NumPy and SciPy, dipolar sum over the spin density: 10 s on 8 vCPUs (Intel Xeon).", "r²SCAN single point with force-theorem magnetic anisotropy, continued from the converged state (24 atoms, 192 k-points, 1,536-point k-mesh for the non-self-consistent bands, spin-polarised): 9.0 min on 8 vCPUs (Intel Xeon).", "Together these used 78 vCPU-minutes."]}}